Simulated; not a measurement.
{"formula": "MgNi15Ge4", "space_group": "P4/mmm", "property": "orbital make-up of the electronic states", "method": {"name": "r²SCAN, with Löwdin's projections of the states", "program": "our DFT code", "known_error": "In our tests on 61 crystals, our DFT code and VASP agreed within 0.05 eV on a centre and 1 point on a share nine times in ten, but another choice of orbitals often changes a share by 10 to 60% of itself, and typically moves a centre by 0.1 eV, or by 0.3 for an early metal's d and 0.7 for a metal's p."}, "notes": ["Our DFT code projects the states on free atoms' orbitals, made orthogonal by Löwdin's method, and our own script averages over energy, so counts and shares are approximate.", "A shell's centre is the mean energy of the middle 80% of its filled states, over all its element's atoms, and its marks are the means around their 10% and 90% points. Its count includes its share of the bonds, so a formally empty shell has one too.", "Energies are from the Fermi level, and states are counted down to −12 eV, or −17 for Ge 4s and Ge 4p. A shell may have gaps between its marks, so its centre is a mean and needn't be a level. Weight in a distant band can pull a mark far out, and the centre too.", "Densities of states are of both spins, and are converged to about 5%, except beside narrow peaks and in dips. Those at the Fermi level are averaged over about 0.1 eV, so beside a steep edge they take in its tail.", "The rest of the states lies in shells that aren't named, such as most elements' outer s, or in no orbital, as between the atoms. Most metals' empty p shells aren't projected on, so their neighbours' counts and shares take in part of that weight.", "The remaining notes are on the crystal's structure and ground state.", "r²SCAN can give a metal moments that are too large, or that the real one lacks, and can choose the wrong order."], "caution": "The crystal's structure or ground state is in some doubt; see the notes after the results.", "values": {"filled_shells": {"Ni 3d": {"electrons_per_atom": 8.9, "centre_eV": -2.0, "lower_mark_eV": -3.9, "upper_mark_eV": -0.7}, "Ge 4s": {"electrons_per_atom": 1.5, "centre_eV": -9.78, "lower_mark_eV": -11.7, "upper_mark_eV": -3.2}, "Ge 4p": {"electrons_per_atom": 3.1, "centre_eV": -4.97, "lower_mark_eV": -7.3, "upper_mark_eV": -2.3}}, "states_at_the_fermi_level_per_eV_per_atom": 0.55, "mean_states_per_eV_per_atom_in_ranges_from_the_fermi_level": {"−1.5 to 0 eV": 1.99, "−0.3 to 0 eV": 0.66, "0 to 0.3 eV": 0.48, "0 to 1.5 eV": 0.45}, "shares_at_the_fermi_level_percent": {"Ni 3d": 90, "Ge 4p": 4, "Ge 4s": 1, "the rest": 6}, "states_at_the_fermi_level_per_eV_per_atom_of_its_element": {"Ni 3d": 0.66, "Ge 4s": 0.018, "Ge 4p": 0.11}}, "structure": {"cell": {"a": 3.547, "c": 17.74}, "sites": [["Mg", "1a", 0, 0, 0], ["Ni", "1c", 0.5, 0.5, 0], ["Ni", "2e", 0, 0.5, 0.5], ["Ni", "2h", 0.5, 0.5, 0.2038], ["Ni", "2h", 0.5, 0.5, 0.401], ["Ni", "4i", 0, 0.5, 0.1045], ["Ni", "4i", 0, 0.5, 0.3016], ["Ge", "2g", 0, 0, 0.201], ["Ge", "2g", 0, 0, 0.4008]], "relaxed_in": "r²SCAN", "starting_structure": "a calculated one from the Alexandria database"}, "ground_state": {"method": "r²SCAN", "program": "our DFT code", "energy_above_hull_meV_per_atom": 23, "magnetic_order": "ferromagnetic", "kind_of_order_is_decided_in_this_method": false}, "notes_on_the_results": {"notes": ["Within 1.5 eV of the Fermi level the density of states, per eV and atom and averaged over about 0.1 eV, is highest (3.29) at −1.30 eV. It stays above half of that from −1.63 to −0.63 eV, which reaches beyond those 1.5 eV. Within 1.5 eV of the Fermi level it is lowest (0.33) at the upper end of that range.", "The remaining notes are on the crystal's structure and ground state.", "The magnetic order is undecided, since the lowest states are too close to rank with confidence."]}, "run_times": {"this_property": ["Our DFT code, r²SCAN single point with density of states (20 atoms, 300 k-points, 1,444-point k-mesh for the density of states, spin-polarised): 2.1 min on 16 vCPUs (AMD EPYC)."]}}